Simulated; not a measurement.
{"formula": "Sn3GeS6", "space_group": "P2_1/m", "property": "refractive index and optical absorption", "method": {"name": "r²SCAN+rVV10 by independent particles, moved to HSE06's gap, without excitons, local fields, phonons or spin–orbit coupling", "program": "dft", "known_error": "In our tests on 54 crystals with direct gaps over 1.2 eV, it missed the refractive index measured below the gap by 3% on average, while Abbe numbers were about a quarter too high, and absorption near the edge was often only half the measured."}, "notes": ["Local fields would lower the index and the absorption most for light polarised perpendicular to its chains.", "The onsets share the error of HSE06's gap. In our tests on 150 semiconductors to which it gave 1 to 4 eV, HSE06 missed the measured gap by 0.3 eV on average, and was up to about 1 eV too narrow in ionic ones.", "Coordinates of k are in the reciprocal axes of the conventional cell."], "caution": "The crystal's structure or ground state is in some doubt; see the notes after the results.", "structure": {"cell": {"a": 11.381, "b": 3.652, "c": 11.898, "beta": 106.43}, "sites": [["Sn", "2e", 0.0461, 0.25, 0.3504], ["Sn", "2e", 0.4112, 0.25, 0.8752], ["Sn", "2e", 0.6516, 0.25, 0.5501], ["Ge", "2e", 0.8622, 0.25, 0.9872], ["S", "2e", 0.0314, 0.25, 0.89], ["S", "2e", 0.2641, 0.25, 0.3004], ["S", "2e", 0.4194, 0.25, 0.0909], ["S", "2e", 0.4442, 0.25, 0.6043], ["S", "2e", 0.7364, 0.25, 0.1943], ["S", "2e", 0.8514, 0.25, 0.4945]], "relaxed_in": "r²SCAN+rVV10", "starting_structure": "a calculated one from the Alexandria database"}, "values": {"refractive_index_at_long_wavelengths": 2.99, "electronic_permittivity": 8.92, "refractive_index_at_589_nm": 3.24, "refractive_index_at_589_nm_by_polarisation": {"at 35° from c": 3.03, "at 19° from a": 3.34, "along b": 3.33}, "birefringence_at_long_wavelengths": 0.224, "birefringence_at_589_nm": 0.311, "abbe_number": null, "onset_of_direct_absorption_at_1_per_μm_eV": 1.22, "onset_above_band_gap_eV": 0.19, "onset_of_direct_absorption_at_10_per_μm_eV": 1.91, "direct_absorption_at_589_nm_per_μm": 12, "efficiency_of_an_ideal_solar_cell_0.5_μm_thick_by_direct_absorption_percent": 26.1}, "ground_state": {"method": "r²SCAN+rVV10", "program": "dft", "energy_above_hull_meV_per_atom": 86, "magnetic_order": "none"}, "notes_on_the_results": {"notes": ["Every transition is moved up by 0.34 eV, which makes the least direct gap 1.05 eV, as in HSE06. The band gap in HSE06 is 1.03 eV, and without phonons nothing is absorbed between the two.", "The transition across r²SCAN+rVV10's least direct gap, at the zone-boundary point k = (0.5, 0, 0), is forbidden or nearly so: its Kane energy 2|p|²/m is under 0.01 eV. The first transition at that point whose mean Kane energy is 1 eV or more lies 1.08 eV higher.", "Some polarisation reaches 1 per μm at 1.16 eV, and at 1.71 eV all of them do, a spread of 0.55 eV. The first polarisation lies at 39° from c and the last along b, 90° apart.", "Up to 8 eV, the mean ε₂, smoothed by 0.1 eV, has peaks of 4.3 at 2.4 eV and 13 at 5.0 eV.", "Light of 589 nm lies above the direct gap, so the index there is the real part of a complex one, which we haven't tested and which can change fast with the wavelength. The mean index doesn't rise from 656 nm to 486, where it is 3.47 and 2.87, so it has no Abbe number.", "Sunlight (AM1.5G) offers 46.7 mA/cm² above the band gap of 1.03 eV, of which a film 500 nm thick on a mirror, with no reflection at its front, absorbs 38.7. With only the radiative loss of a perfect absorber with that gap, a film's efficiency would be 26.1%.", "The remaining notes are on the crystal's structure and ground state.", "At its size, the gap in r²SCAN+rVV10 is typically 20 to 40% too narrow, by our tests, and can be under half the real one."]}, "run_times": {"this_property": ["HSE06 single point with band energies (20 atoms, 32 k-points, bands at 2 k-points): 29 s on 32 vCPUs (AMD EPYC).", "r²SCAN+rVV10 single point with independent-particle optics (20 atoms, 72 k-points, 180 bands, k·p interpolation between the k-points): 39 s on 16 vCPUs (AMD EPYC).", "r²SCAN+rVV10 single point with independent-particle optics (20 atoms, 72 k-points, 1 k-point for the optics, 30 empty bands): 27 s on 16 vCPUs (AMD EPYC).", "Together these used 33 vCPU-minutes."]}}